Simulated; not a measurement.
{"formula": "Pt(NH3)4Cl2·4NH3", "space_group": "P2_1/c", "property": "refractive index and optical absorption", "method": {"name": "r²SCAN+rVV10 by independent particles, moved to HSE06's gap, without excitons, local fields, phonons or spin–orbit coupling", "program": "dft", "known_error": "In our tests on three crystals of molecules or rare-gas atoms the refractive index was 6 to 9% too high, partly because their relaxed cells are denser than the measured ones."}, "notes": ["If p, d or f levels of Pt form a band edge, spin–orbit coupling mixes them, which can brighten a weak or forbidden transition, though not one that parity forbids, and can shrink the spread between polarisations.", "If this gap lies between the filled and the empty d levels of Pt, excitations within that shell can absorb light far below it.", "The onsets rest on HSE06's gap, which is too narrow in such crystals, and leave out excitons, which lower a real edge and so take back much of that error, or reverse it. In our two tests, that gap lay 0.3 and 0.4 eV above the measured edge of absorption.", "The remaining notes are on the crystal's structure and ground state.", "In a crystal of molecules, the gap in r²SCAN+rVV10 was typically 35 to 45% narrower than by G₀W₀ in our tests.", "With spin–orbit coupling a gap in r²SCAN+rVV10 is usually too narrow, so it needn't be nearer the real one than the gap without."], "caution": "Some of these results are doubtful; see the notes after them.", "values": {"refractive_index_at_long_wavelengths": 1.6, "electronic_permittivity": 2.56, "refractive_index_at_589_nm": 1.62, "birefringence_at_long_wavelengths": 0.006, "birefringence_at_589_nm": 0.005, "abbe_number": 49, "onset_of_direct_absorption_at_1_per_μm_eV": 5.88, "onset_above_band_gap_eV": 0.41, "onset_of_direct_absorption_at_10_per_μm_eV": 6.58, "direct_absorption_at_589_nm_per_μm": 0, "efficiency_of_an_ideal_solar_cell_0.5_μm_thick_by_direct_absorption_percent": 0.0}, "structure": {"cell": {"a": 7.603, "b": 10.029, "c": 10.464, "beta": 126.28}, "sites": [["Pt", "2a", 0, 0, 0], ["N", "4e", 0.0952, 0.1642, 0.9378], ["N", "4e", 0.1845, 0.5768, 0.9597], ["N", "4e", 0.2639, 0.0189, 0.2321], ["N", "4e", 0.2889, 0.678, 0.3072], ["H", "4e", 0.0365, 0.7192, 0.6534], ["H", "4e", 0.027, 0.6085, 0.8987], ["H", "4e", 0.1856, 0.2275, 0.0323], ["H", "4e", 0.1898, 0.1395, 0.9016], ["H", "4e", 0.205, 0.5035, 0.0347], ["H", "4e", 0.2372, 0.5185, 0.812], ["H", "4e", 0.2791, 0.6546, 0.0287], ["H", "4e", 0.2885, 0.5804, 0.2805], ["H", "4e", 0.3087, 0.1167, 0.2612], ["H", "4e", 0.3483, 0.678, 0.4236], ["H", "4e", 0.3922, 0.5316, 0.7474], ["H", "4e", 0.4044, 0.7232, 0.3018], ["Cl", "4e", 0.3733, 0.1588, 0.7733]], "relaxed_in": "r²SCAN+rVV10", "starting_structure": "a measured one from the Crystallography Open Database"}, "ground_state": {"method": "r²SCAN+rVV10", "program": "dft", "energy_above_hull_meV_per_atom": 0, "magnetic_order": "none"}, "notes_on_the_results": {"notes": ["Every transition is moved up by 1.08 eV, which makes the least direct gap 5.48 eV, as in HSE06. That is also its band gap.", "The transition across r²SCAN+rVV10's least direct gap, at Γ, is forbidden or nearly so: its Kane energy 2|p|²/m is under 0.01 eV. The first transition at that point whose mean Kane energy is 1 eV or more lies 1.09 eV higher.", "Direct absorption that is under 1 per μm, but can still matter in a thick piece, begins at the least direct gap of 5.48 eV.", "Some polarisation reaches 1 per μm at 5.80 eV, and at 6.32 eV all of them do, a spread of 0.52 eV. The first polarisation lies along a and the last nearly perpendicular to the ab plane, 85° apart.", "Up to 12 eV, the mean ε₂, smoothed by 0.1 eV, has peaks of 1.7 at 7.3 eV, 4.7 at 9.1 eV and 2.5 at 10.6 eV.", "Spin–orbit coupling, which is left out, narrows the least direct gap by 0.32 eV, and may move the onsets by as much."]}, "run_times": {"this_property": ["HSE06 single point with band energies (70 atoms, 8 k-points, bands at 4 k-points): 45 s on 16 vCPUs (Intel Xeon).", "r²SCAN+rVV10 single point with independent-particle optics (70 atoms, 36 k-points, 267 bands, k·p interpolation between the k-points): 89 s on 16 vCPUs (Intel Xeon).", "r²SCAN+rVV10 single point with independent-particle optics (70 atoms, 36 k-points, 1 k-point for the optics, 113 empty bands): 33 s on 16 vCPUs (Intel Xeon).", "Together these used 45 vCPU-minutes."]}}